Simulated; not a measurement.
{"formula": "Zr2CoIr2CuAl2", "space_group": "P-4m2", "property": "altermagnetism and spin splitting", "method": {"name": "r²SCAN", "program": "dft", "known_error": "Its classing of a given order agreed with a second analysis for all 137 antiferromagnets in our tests, so it is as sure as the calculated order and structure."}, "notes": ["In the calculated order, spins are opposed in all of the Co–Co pairs at 4.42 Å and in none at 6.25 Å. The real crystal's pattern can be another.", "The values leave out spin–orbit coupling.", "The remaining notes are on the crystal's structure and ground state.", "r²SCAN puts the magnetic metals Cr, Fe and Co too low in energy beside many of their compounds, so one that has been made can seem unstable, most of all where that element is among its competing phases.", "r²SCAN can give a metal moments that are too large, or that the real one lacks, and can choose the wrong order."], "values": {"is_altermagnet": false, "largest_spin_moment_within_a_sphere_μB": 1.58}, "structure": {"cell": {"a": 4.423, "c": 6.276}, "sites": [["Zr", "2g", 0, 0.5, 0.2487], ["Co", "1a", 0, 0, 0], ["Ir", "1b", 0.5, 0.5, 0], ["Ir", "1d", 0, 0, 0.5], ["Cu", "1c", 0.5, 0.5, 0.5], ["Al", "2g", 0, 0.5, 0.7536]], "relaxed_in": "r²SCAN", "starting_structure": "a calculated one from the Open Quantum Materials Database"}, "ground_state": {"method": "r²SCAN", "program": "dft", "energy_above_hull_meV_per_atom": 34, "magnetic_order": "antiferromagnetic"}, "notes_on_the_results": {"notes": ["It isn't an altermagnet, since a translation takes one spin's atoms to the other's, which makes the two spins' bands the same at every k-point. None of the orders that were searched is one."]}}